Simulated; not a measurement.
{"formula": "MgZnO2", "space_group": "Pmc2_1", "property": "point defect", "of": {"defect": "Li on Zn's site"}, "method": {"name": "HSE06 supercell at one k-point, with the atoms relaxed from where r²SCAN left them after a search in PBEsol, and corrected for its size, with r²SCAN's changes of energy in a larger supercell of 160 atoms", "program": "VASP 6.6.1, with our DFT code for the band gap and the permittivities, and pydefect 0.10.1 for the correction", "known_error": "Only two deep acceptors' levels were checked, which were 0.06 and 0.13 eV deeper than measured; it binds localised holes less deeply than our study in r²SCAN, by up to 2 eV in the widest gaps; those tests had no larger supercell and no relaxation in the hybrid."}, "notes": ["Charges from +1 to −1 were calculated, in a supercell of 64 atoms whose images lie 10.0 Å apart. There, at one mean-value k-point, away from Γ, VASP relaxed 14 defect structures with PBEsol, and then, with r²SCAN, the best at each charge that the defect held. A relaxation stops, often at its first step in the second functional, once it is predicted to gain under 4 meV more in the first or 8 meV in the second, and that gain is counted. One that runs out of steps may have up to 50 meV left. The size correction (after Kumagai and Oba) uses a static permittivity of 6.5 to 7.7 by axis.", "This Li has no valence electron left to give once the defect's charge is −1, so at +1 the further holes are on the host's atoms, some of which may have formed a new bond. Only the nearest neighbours are listed, so longer bonds may be left out.", "The remaining notes are on the crystal's structure and ground state.", "The gap in r²SCAN is typically 20 to 30% too narrow, by our tests."], "caution": "Some of these results are doubtful; see the notes after them.", "values": {"host_band_gap_eV": 3.86, "stable_charges": [1, 0, -1], "further_charges_may_be_stable": true, "transition_levels": [{"charges": "+1/0", "above_valence_band_eV": 0.31, "below_conduction_band_eV": 3.55}, {"charges": "0/-1", "above_valence_band_eV": 0.73, "below_conduction_band_eV": 3.12}], "capture_of_a_carrier": {"charge_before": 0, "captures": "electron", "zero_phonon_line_eV": 3.12, "relaxation_energy_eV": 1.15, "mean_phonon_energy_meV": 52, "huang_rhys_factor": 22.0, "classical_barrier_to_nonradiative_capture_eV": 0.85, "emission_peak_if_radiative_eV": 1.97, "emission_width_at_300_K_eV": 0.66}}, "structure": {"cell": {"a": 3.265, "b": 5.614, "c": 5.153}, "sites": [["Mg", "2a", 0, 0.1706, 0], ["Zn", "2b", 0.5, 0.3329, 0.5002], ["O", "2a", 0, 0.1638, 0.6163], ["O", "2b", 0.5, 0.3324, 0.1146]], "relaxed_in": "r²SCAN", "starting_structure": "an ordered model of a disordered alloy, made by putting other elements into a structure from the Materials Project or the Crystallography Open Database and relaxing it with the learned potential PET-OMat"}, "ground_state": {"method": "r²SCAN", "program": "our DFT code", "energy_above_hull_meV_per_atom": 51, "magnetic_order": "none"}, "notes_on_the_results": {"notes": ["VASP then relaxed the perfect cell and three of the defect's structures in HSE06, on the same lattice. The perfect cell's atoms hardly moved. The valence-band top is the perfect cell's highest level, moved by r²SCAN's step from its k-point to the true top, and the gap of 3.9 eV is HSE06's by our DFT code.", "With r²SCAN, VASP also relaxed the states that are stable or nearly so in a larger supercell, of 160 atoms whose images lie 13.1 Å apart, and corrected them likewise. That changed their energies by +0.04 eV at +1, −0.01 eV at 0 and −0.01 eV at −1. HSE06 wasn't run in that cell, and its energies at those charges are given the same changes.", "As the Fermi level rises through the gap, the defect's charge goes from +1 to 0, then −1. (+1/0) lies 0.31 eV above the valence-band top and 3.55 eV below the conduction-band bottom. (0/−1) lies 0.73 eV above the valence-band top and 3.12 eV below the conduction-band bottom.", "Counting from the valence-band top, the study from r²SCAN's energies, in the same gap, has (0/−1) at 1.21 eV. That study's energy at a charge of 0 isn't plain r²SCAN's, whose self-interaction tends to spread a carrier. The trapped hole's energy is taken from its orbital, as calculated in the same structure without that carrier.", "At a charge of −1, it has 4 O at 1.99 Å, where Zn had 4 O at 1.98 Å. At a charge of 0, with one unpaired electron and 78% of the atoms' spin on one O, it has 3 O at 1.90 Å, where Zn had 4 O at 1.98 Å, and lies 0.3 Å off the site. At a charge of +1, it has 4 O at 1.85 to 1.92 Å, where Zn had 4 O at 1.98 Å, and lies 0.3 Å off the site, and 2 O atoms have moved 0.9 Å off their sites.", "The defect's own relaxation in HSE06 gained 0.02 eV at +1, 0.03 eV at 0 and 0.00 eV at −1. With self-interaction taken out, the study in r²SCAN traps a hole 1.21 eV from the valence-band top, at a charge of 0. Methods can differ by half an eV or more on such a carrier, even on one structure.", "At a charge of 0 the defect can capture an electron from the conduction-band bottom, which frees 3.12 eV. The atoms then move, by 2.3 amu^½ Å in mass-weighted distance, and give 1.15 eV to phonons, so the emission peaks at 1.97 eV. Of that relaxation, 0.31 eV is the correction for the cell's size, mostly for the ions' polarisation beyond it. The motion and its forces are only those within the cell. By the forces that set off that motion, the phonons' mean energy is 52 meV, and so the Huang–Rhys factor is 22. That makes the band 0.58 eV wide at half its height in the cold, and 0.66 eV at 300 K. The two states' parabolas cross 0.85 eV up, which is the classical barrier to capture without light. Any error in HSE06's gap passes into these energies. Stiff modes rule the phonons' mean energy, so the Huang–Rhys factor is a lower bound. In our one test, HSE06 put the emission of C in GaN 0.6 eV too low.", "No starting structure put a second hole into the first one's distortion, so a state with two may lie lower than any here, which would deepen its level or add one.", "HSE06 often makes so wide a gap too narrow, by a few tenths of an eV or, in the widest, by over 2 eV, so levels may lie further from one edge or both than is given, and one just inside the true gap may be missed.", "Another form of this crystal is 1 meV per atom lower, so this one may be unstable to a distortion that this supercell can't hold."]}, "run_times": {"this_property": ["Our DFT code, r²SCAN single point (8 atoms, 90 k-points): 12 s on 4 vCPUs (Intel Xeon).", "Our DFT code, HSE06 single point with band energies (8 atoms, 108 k-points, bands at 4 k-points): 38 s on 16 vCPUs (AMD EPYC).", "Our DFT code, r²SCAN single point with band energies (8 atoms, 250 k-points, bands at 4 k-points): 14 s on 4 vCPUs (Intel Xeon).", "Our DFT code, r²SCAN DFPT Γ-point phonons, permittivity and Born charges with their ground state (8 atoms, 160 k-points, further k-points of its own for the field's response): 16 s on 16 vCPUs (AMD EPYC).", "pydefect, finite-size charge corrections, 22 runs: 2 to 3 s each on 4 vCPUs (AMD EPYC), summing to 57 s.", "Its runs, timed or not, include those on the perfect crystal, and the semilocal search for the defect's structures."]}}